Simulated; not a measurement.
{"formula": "Cu2AuSbS4", "space_group": "I-42m", "property": "Seebeck coefficient against doping and temperature", "of": {"carriers": "electrons"}, "method": {"name": "Boltzmann equation at a constant relaxation time, on HSE06's bands with spin–orbit coupling", "program": "The DFT code and BoltzTraP2 26.3.1", "known_error": "In our tests on five undoped semimetals at 300 K, it had the wrong sign in two, and missed the measured coefficients by 8 to 79 μV/K, while it gave another, Fe₂VAl, a false gap of about 1 eV. In later tests with the DFT code on ScAs and WSi₂, whose bands overlap by over 1 eV, it had the right signs, and missed their small coefficients by up to 7 μV/K. In our tests on 16 doped crystals with gaps under 1 eV in r²SCAN, it missed 66 measured coefficients by 20 μV/K in the median, and nine in ten by under 70. Our tests had bands that were fitted to HSE06's levels at fewer k-points."}, "notes": ["The undoped values hang on the gap, and the coefficient above all on the assumption that electrons and holes have the same relaxation time. At 300 K they hold only for a perfect crystal, since a real one's defects can outnumber so few carriers.", "Each mass is that of one parabolic band with as many electrons and the same conductivity or Seebeck coefficient. Those are of the electrons alone, and count the undoped crystal's own among them.", "The values without an axis are for grains of all orientations side by side.", "While one sign of carrier conducts, the coefficient depends on how the relaxation time changes with energy, and not on its length. The second set of values has scattering in proportion to the density of states, which in doped crystals missed measurements by more, nearly always falling short, and sometimes had the wrong sign.", "Doping only moves the Fermi level in the static crystal's bands, which is crude at 10²¹ per cm³. Phonon drag and polarons are left out, and whether the crystal can be so doped or so heated isn't calculated.", "The remaining notes are on the crystal's structure and ground state.", "r²SCAN puts Cu's and Ag's filled d levels too high, so such a compound's gap is typically 0.6 to 1.1 eV too narrow, and can close."], "caution": "Some of these results are doubtful; see the notes after them.", "values": {"net_doping_per_cm3": [1e+18, 1e+19, 1e+20, 1e+21], "seebeck_coefficient_microvolt_per_K": {"300 K": [-194, -72, -66, null], "600 K": [-247, -167, -117, null], "900 K": [-119, -208, -164, null]}, "seebeck_coefficient_with_scattering_by_density_of_states_microvolt_per_K": {"300 K": [-137, -16, 36, null], "600 K": [-202, -58, 46, null], "900 K": [-162, -110, 14, null]}, "seebeck_coefficient_by_axis_microvolt_per_K": {"a": {"300 K": [-197, -74, -70, null], "600 K": [-249, -174, -126, null], "900 K": [-120, -217, -176, null]}, "c": {"300 K": [-189, -70, -58, null], "600 K": [-244, -158, -102, null], "900 K": [-117, -193, -142, null]}}, "conductivity_over_relaxation_time_1e18_per_ohm_m_s": {"300 K": [0.25, 1.9, 8.8, null], "600 K": [0.25, 1.5, 7.9, null], "900 K": [0.78, 1.3, 6.6, null]}, "conductivity_over_relaxation_time_by_axis_1e18_per_ohm_m_s": {"a": {"300 K": [0.22, 1.7, 8.4, null], "600 K": [0.23, 1.3, 7.6, null], "900 K": [0.72, 1.2, 6.5, null]}, "c": {"300 K": [0.32, 2.3, 9.7, null], "600 K": [0.31, 1.8, 8.5, null], "900 K": [0.88, 1.5, 6.8, null]}}, "undoped_seebeck_coefficient_microvolt_per_K": {"300 K": -368, "600 K": -174, "900 K": -96}, "undoped_seebeck_coefficient_with_scattering_by_density_of_states_microvolt_per_K": {"300 K": -532, "600 K": -255, "900 K": -168}, "undoped_seebeck_coefficient_by_axis_microvolt_per_K": {"a": {"300 K": -373, "600 K": -167, "900 K": -95}, "c": {"300 K": -362, "600 K": -184, "900 K": -97}}, "undoped_conductivity_over_relaxation_time_1e18_per_ohm_m_s": {"300 K": 0.0024, "600 K": 0.15, "900 K": 0.74}, "undoped_conductivity_over_relaxation_time_by_axis_1e18_per_ohm_m_s": {"a": {"300 K": 0.002, "600 K": 0.13, "900 K": 0.69}, "c": {"300 K": 0.0032, "600 K": 0.18, "900 K": 0.84}}, "undoped_carriers_of_each_sign_per_cm3": {"300 K": 7700000000000000.0, "600 K": 6.5e+17, "900 K": 5.1e+18}, "fermi_level_above_the_conduction_band_bottom_eV": {"300 K": [0.02, 0.14, 0.32, null], "600 K": [-0.04, 0.1, 0.29, null], "900 K": [-0.04, 0.03, 0.23, null]}, "conductivity_mass_in_electron_masses": {"300 K": [0.11, 0.15, 0.32, null], "600 K": [0.15, 0.19, 0.36, null], "900 K": [0.26, 0.28, 0.43, null]}, "seebeck_mass_in_electron_masses": {"300 K": [0.091, 0.12, 0.48, null], "600 K": [0.13, 0.17, 0.47, null], "900 K": [0.25, 0.27, 0.5, null]}, "highest_power_factor_over_relaxation_time_1e10_W_per_m_K2_s": {"300 K": 4.1, "600 K": 13, "900 K": 22}, "doping_at_that_power_factor_per_cm3": {"300 K": 2e+20, "600 K": 2e+20, "900 K": 3e+20}, "seebeck_coefficient_at_that_power_factor_microvolt_per_K": {"300 K": -57, "600 K": -93, "900 K": -118}, "with_a_coefficient_of_at_least_100_microvolt_per_K": {"highest_power_factor_over_relaxation_time_1e10_W_per_m_K2_s": {"300 K": 1.0, "600 K": 12}, "doping_at_that_power_factor_per_cm3": {"300 K": 3e+18, "600 K": 2e+20}, "seebeck_coefficient_at_that_power_factor_microvolt_per_K": {"300 K": -130, "600 K": -101}}, "gap_of_these_bands_eV": 0.31}, "structure": {"cell": {"a": 5.528, "c": 10.812}, "sites": [["Cu", "4d", 0, 0.5, 0.25], ["Au", "2a", 0, 0, 0], ["Sb", "2b", 0, 0, 0.5], ["S", "8i", 0.2449, 0.2449, 0.3613]], "relaxed_in": "r²SCAN", "starting_structure": "a calculated one from the Alexandria database"}, "ground_state": {"method": "r²SCAN", "program": "dft", "energy_above_hull_meV_per_atom": 99, "magnetic_order": "none"}, "notes_on_the_results": {"notes": ["HSE06's levels were calculated at every k-point. A rough fit to them, from r²SCAN's bands, served only to choose the first of those k-points.", "The bands have a gap of 0.31 eV, against an overlap of 0.06 eV in r²SCAN with spin–orbit coupling. HSE06 was made self-consistent on a thin k-mesh, which can widen a narrow gap by about 0.05 eV.", "Within 0.3 eV of their bottom, the conduction bands have minima at Γ (one valley) and at the zone-boundary point k = (0.5, 0.5, 0) (2 valleys, 0.25 eV higher). Here k is in the reciprocal axes of the conventional cell. Valleys with a barrier of under 15 meV between them count as one. Where two bands cross, the interpolation can make the crossing look like a valley.", "The sums count the calculated bands' states within 1.2 eV of the band edges, with BoltzTraP2's limit on the Fermi function's argument (fd._FD_XMAX) set to 60. For the second set, our script finds the mean squared velocity at each energy in bins of 0.005 meV, on up to eight randomly shifted k-meshes.", "BoltzTraP2 interpolated the bands from 203 k-points that symmetry leaves distinct, and misses further points near the edges by about 2 meV. As a check, the sums were repeated with those further points in the interpolation, with other random shifts. That changes the given tables of Seebeck coefficients and conductivities by 3% or less, with a coefficient's size taken as at least 86 μV/K and at most 500.", "If the real crystal has a gap, even HSE06 may leave it too narrow or closed, since the structure was relaxed without one, which can move the bonds that set it.", "The undoped crystal's own electrons and holes change the coefficient by 10 μV/K or more up to 10¹⁸ per cm³ at 600 K and up to 10¹⁹ at 900 K, and the second set's often at heavier doping and lower temperature too. Those values hang on the gap, and on giving electrons and holes the same relaxation time.", "A null Seebeck coefficient at one doping is where the Fermi level would lie over 0.5 eV beyond the gap, which wasn't calculated.", "The highest power factor is sought among the dopings of 10¹⁷ to 10²¹ per cm³ that give the coefficient the carriers' own sign, and leave the Fermi level within 0.5 eV of the gap. At 300 and 600 K its coefficient is under 100 μV/K in size, so the carriers' own conduction of heat would leave a poor thermoelectric."]}, "run_times": {"this_property": ["r²SCAN+SOC single point with band energies, 8 runs (8 atoms, 392 k-points): from 19 s (bands at 18 k-points) to 46 s (bands at 30 k-points) on 16 vCPUs (Intel Xeon), summing to 4.6 min.", "Gaussian-process model of a hybrid's correction to the bands, 5 runs: 1 to 3 s each on 4 vCPUs (AMD EPYC), summing to 11 s.", "HSE06+SOC single point with band energies, 4 runs (8 atoms, 3×3×3 k-mesh, light settings): from 94 s to 2.6 min (both of those: bands at 15 k-points) on 16 vCPUs (Intel Xeon), summing to 8.0 min.", "HSE06+SOC single point with band energies, 3 runs (8 atoms, 3×3×3 k-mesh, light settings): from 2.6 min (bands at 3 k-points) to 16 min (bands at 121 k-points) on 16 vCPUs (Intel Xeon), summing to 34 min.", "BoltzTraP2, band interpolation and Boltzmann transport, 2 runs (8 atoms, 10 bands): 31 s (203 irreducible k-points) and 31 s (235 irreducible k-points) on 4 vCPUs (AMD EPYC).", "BoltzTraP2, band interpolation and search for valleys (8 atoms, 10 bands, 203 irreducible k-points): 15 s on 4 vCPUs (AMD EPYC).", "Together these used 12 vCPU-hours."]}}